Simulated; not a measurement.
{"formula": "TlCuUTe3", "space_group": "Cmcm", "property": "Bader charges", "method": {"name": "r²SCAN+rVV10, with Bader's analysis of the density", "program": "our DFT code", "known_error": "In our tests on over 100 crystals, our DFT code's and VASP's mean charges of an element differed by 0.01 e in the median, and by about 0.3 e at most, in perchlorates, where our DFT code's match a calculation with all the electrons."}, "notes": ["A Bader charge is not an oxidation state: in a salt it's usually smaller, and in an alloy it also counts how the atoms share the space.", "Our own script averages the atoms' charges, and gives any maximum of the density on a bond between two like atoms of a non-metal or metalloid to those atoms.", "The values leave out spin–orbit coupling.", "The remaining notes are on the crystal's structure and ground state.", "A partly filled 5f shell has several states in r²SCAN, and a calculation can end in one that is up to 0.1 eV per atom above the lowest, with another gap and another ranking of the magnetic orders.", "The ground state's moments on uranium are the spins alone, without the orbital moments that spin–orbit coupling brings. The real moments on uranium, and their order, may be quite different, or they may vanish.", "With spin–orbit coupling a gap in r²SCAN+rVV10 is usually too narrow, so it needn't be nearer the real one than the gap without.", "r²SCAN+rVV10 can choose the wrong magnetic order, or give one to a crystal that really has none."], "caution": "The crystal's structure or ground state is in some doubt; see the notes after the results.", "values": {"mean_charges_e": {"Tl": 0.53, "Cu": 0.14, "U": 1.74, "Te": -0.8}, "mean_basin_volumes_Å3": {"Tl": 30.6, "Cu": 16.0, "U": 22.2, "Te": 38.5}}, "structure": {"cell": {"a": 4.274, "b": 15.235, "c": 11.324}, "sites": [["Tl", "4c", 0, 0.2485, 0.25], ["Cu", "4c", 0, 0.5337, 0.25], ["U", "4a", 0, 0, 0], ["Te", "4c", 0, 0.93, 0.25], ["Te", "8f", 0, 0.3637, 0.5655]], "relaxed_in": "r²SCAN+rVV10", "starting_structure": "a calculated one from the Open Quantum Materials Database"}, "ground_state": {"method": "r²SCAN+rVV10", "program": "our DFT code", "energy_above_hull_meV_per_atom": 0, "magnetic_order": "ferromagnetic", "kind_of_order_is_decided_in_this_method": false}, "notes_on_the_results": {"notes": ["The remaining notes are on the crystal's structure and ground state.", "The magnetic order is undecided, since the states that were compared may fill their orbitals differently.", "In r²SCAN+rVV10, a gap as narrow as this crystal's is often half the real one, or less."]}, "run_times": {"this_property": ["Our DFT code, r²SCAN+rVV10 single point with Bader charges (12 atoms, 144 k-points, spin-polarised): 8.9 min on 16 vCPUs (Intel Xeon)."]}}